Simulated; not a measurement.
{"formula": "TlPbVO5", "space_group": "C2/c", "property": "refractive index and optical absorption", "method": {"name": "r²SCAN by independent particles, moved to HSE06's gap, without excitons, local fields, phonons or spin–orbit coupling", "program": "dft", "known_error": "In our tests on 54 crystals with direct gaps over 1.2 eV, it missed the refractive index measured below the gap by 3% on average, while Abbe numbers were about a quarter too high, and absorption near the edge was often only half the measured."}, "notes": ["If p, d or f levels of Tl and Pb form a band edge, spin–orbit coupling mixes them, which can brighten a weak or forbidden transition, though not one that parity forbids, and can shrink the spread between polarisations.", "The onsets share the error of HSE06's gap. In our tests on 25 oxides of early transition metals to which it gave 2 to 4 eV, HSE06 missed the measured gap, mostly an edge of absorption, by 0.4 eV on average, and was usually too wide.", "Coordinates of k are in the reciprocal axes of the conventional cell.", "The remaining notes are on the crystal's structure and ground state.", "In our tests on thirteen oxides of pentavalent V, the gap in r²SCAN was from 13% narrower than the measured one to 30% wider, and more often wider."], "values": {"refractive_index_at_long_wavelengths": 2.22, "electronic_permittivity": 4.91, "refractive_index_at_589_nm": 2.3, "refractive_index_at_589_nm_by_polarisation": {"perpendicular to the bc plane": 2.21, "along c": 2.32, "along b": 2.39}, "birefringence_at_long_wavelengths": 0.144, "birefringence_at_589_nm": 0.18, "abbe_number": 18, "onset_of_direct_absorption_at_1_per_μm_eV": 3.52, "onset_above_band_gap_eV": 0.47, "onset_of_direct_absorption_at_10_per_μm_eV": 3.86, "direct_absorption_at_589_nm_per_μm": 0, "efficiency_of_an_ideal_solar_cell_0.5_μm_thick_by_direct_absorption_percent": 1.0}, "structure": {"cell": {"a": 7.191, "b": 9.999, "c": 7.254, "beta": 112.95}, "sites": [["Tl", "4a", 0, 0, 0], ["Pb", "4e", 0, 0.3241, 0.25], ["V", "4e", 0, 0.6797, 0.25], ["O", "4e", 0, 0.0956, 0.25], ["O", "8f", 0.1171, 0.2215, 0.6288], ["O", "8f", 0.1669, 0.4213, 0.9246]], "relaxed_in": "r²SCAN", "starting_structure": "a calculated one from the Alexandria database"}, "ground_state": {"method": "r²SCAN", "program": "dft", "energy_above_hull_meV_per_atom": 0, "magnetic_order": "none"}, "notes_on_the_results": {"notes": ["Every transition is moved up by 0.94 eV, which makes the least direct gap 3.30 eV, as in HSE06. The band gap in HSE06 is 3.06 eV, and without phonons nothing is absorbed between the two.", "The transition across r²SCAN's least direct gap, at the zone-boundary point k = (0, 1, 0), is forbidden or nearly so: its Kane energy 2|p|²/m is under 0.01 eV. The first transition at that point whose mean Kane energy is 1 eV or more lies 0.54 eV higher.", "Some polarisation reaches 1 per μm at 3.48 eV, and at 3.83 eV all of them do, a spread of 0.35 eV. The first polarisation lies along b and the last at 16° from a, 90° apart.", "Up to 10 eV, the mean ε₂, smoothed by 0.1 eV, has a peak of 7.5 at 7.3 eV.", "Sunlight (AM1.5G) offers 1.6 mA/cm² above the band gap of 3.06 eV, of which a film 500 nm thick on a mirror, with no reflection at its front, absorbs 0.4 by direct transitions. With only the radiative loss of a perfect absorber with that gap, a film's efficiency would be 1.0%.", "Spin–orbit coupling, which is left out, narrows the band gap by 0.05 eV, but hardly changes the least direct one."]}, "run_times": {"this_property": ["HSE06 single point with band energies (16 atoms, 45 k-points, bands at 7 k-points): 29 s on 16 vCPUs (Intel Xeon).", "r²SCAN single point with independent-particle optics (16 atoms, 84 k-points, 131 bands, k·p interpolation between the k-points): 2.4 min on 4 vCPUs (Intel Xeon).", "r²SCAN single point with independent-particle optics (16 atoms, 84 k-points, 1 k-point for the optics, 34 empty bands): 57 s on 4 vCPUs (Intel Xeon).", "Together these used 21 vCPU-minutes."]}}